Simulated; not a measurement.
{"formula": "K2ThSeS2", "space_group": "C2/m", "property": "point defect", "of": {"defect": "Pr on Th's site"}, "method": {"name": "HSE06 supercell at one k-point, with the atoms held where r²SCAN+rVV10 left them after a search in PBEsol, and corrected for its size, with the 4f electrons of Pr held in the core, as many as Pr³⁺ has", "program": "VASP 6.6.1, with our DFT code for the band gap and the permittivities, and pydefect 0.10.1 for the correction", "known_error": "This sort of defect wasn't checked systematically, but donors' levels deeper than 0.1 eV were 0.3 eV from measured ones on average, and anion vacancies' 0.5 eV; any level at which the 4f shell of Pr gains or loses an electron is missing, and so is any charge that needs one; it binds localised holes less deeply than our study in r²SCAN, by up to 2 eV in the widest gaps."}, "notes": ["Charges from +3 to −1 were calculated, in a supercell of 48 atoms whose images lie 11.7 Å apart. There, at one mean-value k-point, away from Γ, VASP relaxed 14 defect structures with PBEsol, and then, with r²SCAN+rVV10, the best at each charge that the defect held. A relaxation stops, often at its first step in the second functional, once it is predicted to gain under 4 meV more in the first or 8 meV in the second, and that gain is counted. One that runs out of steps may have up to 50 meV left. The size correction (after Kumagai and Oba) uses a static permittivity of 7.9 to 12.6 by axis.", "This Pr has no valence electron left to give once the defect's charge is −1, so at +1 the further holes are on the host's atoms. Only the nearest neighbours are listed, so longer bonds may be left out.", "The remaining notes are on the crystal's structure and ground state.", "The gap in r²SCAN+rVV10 is typically 20 to 30% too narrow, by our tests."], "caution": "Some of these results are doubtful; see the notes after them.", "values": {"host_band_gap_eV": 3.66, "stable_charges": [1, -1], "transition_levels": [{"charges": "+1/-1", "above_valence_band_eV": 0.88, "below_conduction_band_eV": 2.78}]}, "structure": {"cell": {"a": 7.461, "b": 12.997, "c": 7.827, "beta": 109.2}, "sites": [["K", "2a", 0, 0, 0], ["K", "2d", 0, 0.5, 0.5], ["K", "4g", 0, 0.3378, 0], ["Th", "4h", 0, 0.1721, 0.5], ["Se", "4i", 0.2124, 0, 0.7196], ["S", "8j", 0.2424, 0.1845, 0.291]], "relaxed_in": "r²SCAN+rVV10", "starting_structure": "a calculated one, made by putting other elements into a structure from the Materials Project or the Crystallography Open Database and relaxing it with the learned potential PET-OMat"}, "ground_state": {"method": "r²SCAN+rVV10", "program": "our DFT code", "energy_above_hull_meV_per_atom": 6, "magnetic_order": "none"}, "notes_on_the_results": {"notes": ["VASP then ran HSE06 on three of the defect's structures and on the perfect cell, with the atoms held. Those are the states that were stable in r²SCAN or might become so, and the hybrid hasn't tested any other charge. The valence-band top is the perfect cell's highest level, moved by r²SCAN's step from its k-point to the true top, and the gap of 3.7 eV is HSE06's by our DFT code. These values leave out spin–orbit coupling, which narrows the ground state's gap by 0.06 eV.", "As the Fermi level rises through the gap, the defect's charge goes from +1 to −1. (+1/−1) lies 0.88 eV above the valence-band top and 2.78 eV below the conduction-band bottom. It takes more than one electron at once (negative U), and there the charge 0 lies 0.27 eV higher.", "Counting from the valence-band top, the study from r²SCAN+rVV10's energies, in the same gap, has (+1/0) unsettled at 0.34 eV; (0/−1) at 0.90 eV. That study's energy at a charge of 0 isn't plain r²SCAN's, whose self-interaction tends to spread a carrier. The trapped hole's energy is taken from its orbital, as calculated in the same structure without that carrier.", "At a charge of −1, it has 4 S at 2.86 to 2.90 Å and 2 Se at 3.01 Å, where Th had 4 S at 2.79 to 2.81 Å and 2 Se at 2.95 Å. At a charge of +1, it has 4 S at 2.73 to 2.89 Å and 2 Se at 2.83 to 2.97 Å, where Th had 4 S at 2.79 to 2.81 Å and 2 Se at 2.95 Å, and lies 0.5 Å off the site, and 2 S atoms have moved 0.7 to 0.8 Å off their sites, and two S have formed a bond of 2.14 Å.", "With self-interaction taken out, the study in r²SCAN traps a hole 0.90 eV from the valence-band top, at a charge of 0. Methods can differ by half an eV or more on such a carrier, even on one structure.", "The 4f electrons of Pr are held in the core, so any band edge, level or trapping that they would bring is left out. Much of the conduction-band bottom lies on Th, whose 5f levels r²SCAN+rVV10 misplaces, so the defect's levels are less sure than usual.", "HSE06 often makes so wide a gap too narrow, by a few tenths of an eV or, in the widest, by over 2 eV, so levels may lie further from one edge or both than is given, and one just inside the true gap may be missed."]}, "run_times": {"this_property": ["Our DFT code, r²SCAN single point, 2 runs (12 atoms): 9 s (3×3×3 k-mesh) and 28 s (108 k-points) on 4 vCPUs (Intel Xeon).", "Our DFT code, r²SCAN single point with band energies (12 atoms, 3×3×3 k-mesh, bands at 69 k-points): 14 s on 16 vCPUs (Intel Xeon).", "Our DFT code, r²SCAN single point with band energies, 2 runs (12 atoms): 16 s (3×3×3 k-mesh, bands at 10 k-points) and 23 s (4×4×4 k-mesh, bands at 4 k-points) on 4 vCPUs (Intel Xeon).", "Our DFT code, HSE06 single point with band energies (12 atoms, 20 k-points, bands at 1 k-point): 59 s on 16 vCPUs (Intel Xeon).", "Our DFT code, r²SCAN DFPT Γ-point phonons, permittivity and Born charges with their ground state (12 atoms, 3×3×3 k-mesh, further k-points of its own for the field's response): 19 s on 16 vCPUs (AMD EPYC).", "pydefect, finite-size charge corrections, 23 runs: 2 to 4 s each on 4 vCPUs, summing to 61 s.", "Its runs, timed or not, include those on the perfect crystal, and the semilocal search for the defect's structures."]}}